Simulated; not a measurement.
{"formula": "Ba2YAg5S6", "space_group": "C2/m", "property": "lattice thermal conductivity", "of": {"temperature_K": 600}, "method": {"name": "the phonons' Boltzmann equation with three-phonon, four-phonon and isotope scattering, and wave-like tunnelling between branches, on forces from r²SCAN", "program": "The DFT code, phono3py 4.13 and FourPhonon 1.3, with our own scripts for the force constants", "known_error": "In our tests near 300 K, some in PBEsol, crystals that were too anharmonic for this method or had imaginary modes came out at 0.3 to 4 times the measured value."}, "notes": ["The crystal is taken as perfectly ordered, and any mixing of its elements on one kind of site, as in a solid solution, would usually lower the conductivity, and greatly if their masses differ widely.", "An element's sites are numbered in the order in which the structure lists them.", "Wavevectors q are in the reciprocal axes of the conventional cell.", "The remaining notes are on the crystal's structure and ground state.", "r²SCAN puts Cu's and Ag's filled d levels too high, so such a compound's gap is typically 0.6 to 1.1 eV too narrow, and can close."], "caution": "Some of these results are doubtful; see the notes after them.", "structure": {"cell": {"a": 13.948, "b": 4.183, "c": 11.218, "beta": 95.14}, "sites": [["Ag", "2a", 0, 0, 0], ["Ag", "4i", 0.0185, 0, 0.2522], ["Ag", "4i", 0.3557, 0, 0.0419], ["Ba", "4i", 0.2537, 0, 0.7036], ["Y", "2d", 0, 0.5, 0.5], ["S", "4i", 0.1253, 0, 0.4527], ["S", "4i", 0.1586, 0, 0.1007], ["S", "4i", 0.4126, 0, 0.2673]], "relaxed_in": "r²SCAN", "starting_structure": "a calculated one from the Materials Project"}, "values": {"conductivity_W_per_m_K": null}, "ground_state": {"method": "r²SCAN", "program": "dft", "energy_above_hull_meV_per_atom": 0, "magnetic_order": "none"}, "notes_on_the_results": {"notes": ["The conductivity isn't settled, since in displacements as large as thermal motion's at 600 K the cubic forces are 34.9% of the harmonic ones, and we trust force constants of the lattice at rest only up to 30%. The fitted force constants give no imaginary phonon.", "Its phonons' widths are on average 18.9% of their frequencies, counting none as over 100%, where we trust this perturbation theory only up to 8%. Without four-phonon scattering, whose calculated rates are unsure once they are so high, the mean width would be 11.7%. The solution itself came to 0.41 W/(m K), as a mean over directions. That and the figures below may be far off, and count as no values. In our tests, crystals that were too anharmonic mostly came out at 0.4 to 0.9 times their measured conductivities, but CuI at 4 times. The force constants were fitted to the forces in 100 randomly displaced supercells, with Born charges found by perturbation theory with r²SCAN.", "By direction, the solution came to 0.38 W/(m K) along a, 0.48 along b and 0.37 along c, and its principal values are 0.31, 0.46 and 0.48. The lowest lies 41° from c.", "The heat capacity is 1.76 MJ/(m³ K). In displacements as large as classical thermal motion's, the cubic forces are 35% of the harmonic ones. The strongest bonds set that figure, which says little of a loosely held atom. Over all the modes, most of which carry little heat, the phonons' widths are on average 18.9% of their frequencies, and would be 11.7% without four-phonon scattering. Four-phonon collisions make 27% of the scattering of those that carry the heat.", "Half of the heat is carried by phonons below 35 cm⁻¹, and nine tenths below 149, in a spectrum that reaches 332. Half is carried by free paths of over 2.1 nm, in modes that hold 0.83% of the heat capacity. Half is carried by phonons that are faster than 1.8 km/s, and half by those that live longer than 1.4 ps. These medians follow whichever modes still carry the heat, so more scattering can raise them.", "By frequency, in steps of 20 cm⁻¹ from zero, the shares of the heat are 28, 27, 12, 4, 5, 7, 6, 3, 1 and 2%, with 5% above 200. By branch, counted from the lowest at each wavevector, the first 6 carry 13, 22, 18, 6, 3 and 3%, and the other 36 together 35%.", "These are the 8 modes with the largest shares of the heat on this mesh of 650 wavevectors, each with its number of equivalent wavevectors, its frequency, speed and lifetime, and their joint share: branch 3 at q = (0, 0, 1/5), ×2, 26 cm⁻¹, 4.3 km/s, 6.5 ps, 4.9%; branch 2 at q = (1/5, 1/13, 0), ×4, 16 cm⁻¹, 2.0 km/s, 13 ps, 3.6%; branch 3 at q = (1/5, 0, 0), ×2, 19 cm⁻¹, 3.9 km/s, 7.6 ps, 3.3%; branch 2 at q = (0, 0, 1/5), ×2, 11 cm⁻¹, 1.9 km/s, 21 ps, 2.9%; branch 2 at q = (1/5, 0, 0), ×2, 11 cm⁻¹, 2.2 km/s, 18 ps, 2.4%; branch 3 at q = (1/5, 0, −1/5), ×2, 26 cm⁻¹, 3.4 km/s, 6.1 ps, 2.4%; branch 2 at q = (0, 1/13, 0), ×2, 14 cm⁻¹, 2.1 km/s, 10 ps, 2.0%; branch 1 at q = (1/5, 0, 0), ×2, 10 cm⁻¹, 2.0 km/s, 15 ps, 1.9%. The modes nearest Γ also stand for the longer waves that the mesh misses, so their shares, and those of the lowest frequencies, depend on the mesh. The four-phonon rates are sampled at random, so the lifetime and share of a mode that is scattered mostly that way can be far off.", "It would be 22% higher without four-phonon scattering, the same with one isotope of each element, and the same by relaxation times, which treat every collision as resisting the flow. Tunnelling between modes gives 54% of it, or 0.22 W/(m K), which is left out of the shares of the heat above. Our own correction for the longest sound waves, which phono3py's mesh samples poorly, gives 7% of the conductivity. In grains of 100 nm, whose walls scatter every phonon, it is 0.40 W/(m K), or 98% as much. Of the heat in those grains, tunnelling aside, half is carried below 40 cm⁻¹ and nine tenths below 150, and the lowest three branches carry 49%. With the bulk crystal's tunnelling, the conductivity within such a grain is 0.36 W/(m K) along a, 0.47 along b and 0.35 along c. Tunnelling isn't calculated again for the mean values without four-phonon scattering, with one isotope of each element and in grains, but is held at 0.22 W/(m K).", "By the fitted force constants, the lowest optical mode at Γ is 32 cm⁻¹, moving the atoms mostly along b, with 85% of its kinetic energy on Ag (35% on Ag3 and 27% on Ag1); and the lowest mode of the waves that double the cell, at q = (0, 0, 1/2), is 20 cm⁻¹, moving the atoms mostly along b, with 45% of its kinetic energy on Ag (35% on Ag2), 26% on Ba and 19% on S. Under 40 cm⁻¹ the fit can be off by tens of cm⁻¹, and can hide a weak instability.", "At 600 K its phonons are strongly damped. Heat then also shifts their frequencies, which is left out, and can change the value by a third or more.", "A separate calculation of its harmonic spectrum, by frozen waves, found no imaginary mode at its own wavevectors."]}, "run_times": {"this_property": ["Drawing of randomly displaced supercells: 1 s on 4 vCPUs (AMD EPYC).", "r²SCAN single point, 104 runs: from 8 s (42 atoms, 2×2×2 k-mesh) to 65 s (70 atoms, 2×2×2 k-mesh) on 16 vCPUs, summing to 38 min.", "r²SCAN DFPT permittivity and Born charges with their ground state (14 atoms, 60 k-points, further k-points of its own for the field's response): 47 s on 16 vCPUs (AMD EPYC).", "phono3py and FourPhonon, phonon Boltzmann transport with three-phonon scattering and randomly sampled four-phonon processes, after a fit of force constants to given forces (14 atoms, 650 three-phonon q-points): 8.0 min on 16 vCPUs (Intel Xeon).", "Together these used 12 vCPU-hours."]}}